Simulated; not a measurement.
{"formula": "MgPdZn11", "space_group": "C2/m", "property": "orbital make-up of the electronic states", "method": {"name": "r²SCAN, with Löwdin's projections of the states", "program": "our DFT code", "known_error": "In our tests on 61 crystals, our DFT code and VASP agreed within 0.05 eV on a centre and 1 point on a share nine times in ten, but another choice of orbitals often changes a share by 10 to 60% of itself, and typically moves a centre by 0.1 eV, or by 0.3 for an early metal's d and 0.7 for a metal's p."}, "notes": ["Our DFT code projects the states on free atoms' orbitals, made orthogonal by Löwdin's method, and our own script averages over energy, so counts and shares are approximate.", "A shell's centre is the mean energy of the middle 80% of its filled states, over all its element's atoms, and its marks are the means around their 10% and 90% points. Its count includes its share of the bonds, so a formally empty shell has one too.", "In our tests against measurement (in arXiv:1505.05245 and arXiv:2007.11150), r²SCAN put the d states of Zn and Cd 1.6 to 3.2 eV too high.", "Energies are from the Fermi level, and states are counted down to −12 eV, or −17 for Zn 3d. A shell may have gaps between its marks, so its centre is a mean and needn't be a level. Weight in a distant band can pull a mark far out, and the centre too.", "Densities of states are of both spins, and are converged to about 5%, except beside narrow peaks and in dips. Those at the Fermi level are averaged over about 0.1 eV, so beside a steep edge they take in its tail."], "caution": "Some of these results are doubtful; see the notes after them.", "structure": {"cell": {"a": 5.134, "b": 12.554, "c": 6.539, "beta": 112.04}, "sites": [["Mg", "2a", 0, 0, 0], ["Pd", "2c", 0, 0, 0.5], ["Zn", "2d", 0, 0.5, 0.5], ["Zn", "4e", 0.25, 0.25, 0], ["Zn", "8j", 0.1056, 0.3895, 0.2156], ["Zn", "8j", 0.168, 0.1743, 0.3533]], "relaxed_in": "r²SCAN", "starting_structure": "a calculated one from the Alexandria database"}, "values": {"filled_shells": {"Pd 4d": {"electrons_per_atom": 9.6, "centre_eV": -3.87, "lower_mark_eV": -5.9, "upper_mark_eV": -2.4}, "Zn 3d": {"electrons_per_atom": 10.0, "centre_eV": -7.92, "lower_mark_eV": -8.7, "upper_mark_eV": -7.4}}, "states_at_the_fermi_level_per_eV_per_atom": 0.29, "mean_states_per_eV_per_atom_in_ranges_from_the_fermi_level": {"−1.5 to 0 eV": 0.26, "−0.3 to 0 eV": 0.28, "0 to 0.3 eV": 0.3, "0 to 1.5 eV": 0.26}, "shares_at_the_fermi_level_percent": {"Pd 4d": 4, "Zn 3d": 2, "the rest": 94}, "states_at_the_fermi_level_per_eV_per_atom_of_its_element": {"Pd 4d": 0.14, "Zn 3d": 0.007}}, "ground_state": {"method": "r²SCAN", "program": "our DFT code", "energy_above_hull_meV_per_atom": 52, "magnetic_order": "none"}, "notes_on_the_results": {"notes": ["Within 1.5 eV of the Fermi level the density of states, per eV and atom and averaged over about 0.1 eV, is highest (0.32) at −1.45 eV. Within 1.5 eV of the Fermi level it is lowest (0.22) at −0.65 eV.", "The rest of the states lies in shells that aren't named, such as most elements' outer s, or in no orbital, as between the atoms. At the Fermi level it is so large that the named shells are a poor description. Most metals' empty p shells aren't projected on, so their neighbours' counts and shares take in part of that weight."]}, "run_times": {"this_property": ["Our DFT code, r²SCAN single point with density of states (13 atoms, 384 k-points, 2,475-point k-mesh for the density of states): 85 s on 16 vCPUs (Intel Xeon)."]}}